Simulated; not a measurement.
{"formula": "SrZrN2", "space_group": "R-3m", "property": "elastic stiffness", "method": {"name": "r²SCAN, from the stresses under strains of about 1% with the atoms relaxed, at 0 K", "program": "dft", "known_error": "In our tests of r²SCAN on semiconductors and insulators without moments, the bulk modulus was typically 6% from the measured one (167 crystals), and the shear modulus 4%, mostly too high (57)."}, "notes": ["The constants are the independent ones, in Voigt's notation, with x along a and y in the plane of a and b.", "The first three moduli are a polycrystal's, as Hill's means of Reuss's and Voigt's bounds, and they give the sound speeds and the Debye temperature. The hydrostatic bulk modulus is a single crystal's, in the limit of zero pressure. The minimum conductivity is Cahill's estimate of what vibrations alone would carry in the same solid fully disordered, at high temperature, and isn't the crystal's.", "An elastically stable crystal can still have unstable vibrations."], "values": {"bulk_modulus_GPa": 162, "shear_modulus_GPa": 117, "young_modulus_GPa": 283, "poisson_ratio": 0.21, "elastically_stable": true, "elastic_constants_GPa": {"C11": 326, "C12": 84.9, "C13": 72.3, "C33": 350, "C44": 105, "C14": 9.6}, "density_g_per_cm3": 5.89, "hydrostatic_bulk_modulus_GPa": 162, "bulk_modulus_bounds_GPa": [162, 162], "shear_modulus_bounds_GPa": [116, 118], "universal_anisotropy_index": 0.08, "bulk_over_shear_modulus": 1.39, "young_moduli_along_x_y_z_GPa": [294, 294, 324], "linear_compressibilities_along_x_y_z_per_TPa": [2.08, 2.08, 2.0], "longitudinal_sound_speed_km_per_s": 7.35, "transverse_sound_speed_km_per_s": 4.45, "mean_sound_speed_km_per_s": 4.92, "debye_temperature_K": 600, "minimum_lattice_thermal_conductivity_W_per_m_K": 1.5}, "structure": {"cell": {"a": 3.373, "c": 17.751}, "sites": [["Sr", "3a", 0, 0, 0], ["Zr", "3b", 0, 0, 0.5], ["N", "6c", 0, 0, 0.2335]], "relaxed_in": "r²SCAN", "starting_structure": "a calculated one from the Materials Project"}, "ground_state": {"method": "r²SCAN", "program": "dft", "energy_above_hull_meV_per_atom": 0, "magnetic_order": "none"}, "notes_on_the_results": {"notes": ["The remaining notes are on the crystal's structure and ground state.", "At its size, the gap in r²SCAN is typically 20 to 40% too narrow, by our tests, and can be under half the real one."]}, "run_times": {"this_property": ["r²SCAN relaxation in a fixed cell for the elastic constants, 4 runs (4 atoms, 864 k-points): from 6 s (2 steps) to 8 s (3 steps) on 16 vCPUs, summing to 27 s."]}}